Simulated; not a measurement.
{"formula": "MnNiSb", "space_group": "F-43m", "property": "relaxed structure and ground state", "method": {"name": "BLYP", "program": "dft", "in_general": "The crystal is relaxed with density functional theory in a plane-wave PAW code, using BLYP, a GGA functional, with spin. DFT starts from a learned potential's guess (PET-MAD or PET-OMat) where that lies near the starting structure, and from the starting structure too where the guess goes far. A few collinear magnetic orders are tried wherever a moment survives, and the relaxation keeps the starting symmetry unless such an order lowers it. All this is at 0 K, for perfectly ordered crystals, without zero-point energy, spin–orbit coupling, a Hubbard U or long-range dispersion forces."}, "structure": {"cell": {"a": 6.021}, "sites": [["Mn", "4a", 0, 0, 0], ["Ni", "4c", 0.25, 0.25, 0.25], ["Sb", "4b", 0.5, 0.5, 0.5]], "relaxed_in": "BLYP", "starting_structure": "a measured one from the Crystallography Open Database", "before_relaxation": {"space_group": "F-43m", "cell": {"a": 5.927}, "sites": [["Mn", "4a", 0, 0, 0], ["Ni", "4c", 0.25, 0.25, 0.25], ["Sb", "4b", 0.5, 0.5, 0.5]]}}, "values": {"volume_Å3_per_atom": 18.19, "density_g_per_cm3": 7.16, "formation_energy_eV_per_atom": -0.134, "band_gap_eV": 0.0, "magnetic_order": "ferromagnetic", "net_spin_moment_μB_per_formula_unit": 4.0, "largest_atomic_spin_moment_μB": 3.66}, "measured": ["Measured at an unlisted temperature: a = 5.927 Å (Otto et al., Journal of Physics: Condensed Matter 1, 2341, 1989; COD 1538915). The relaxed volume is 4.8% larger."], "notes_on_the_results": {"notes": ["Relaxed MnNiSb: space group F-43m, 3 atoms in the primitive cell, 18.19 Å³ per atom, 7.16 g/cm³", "Neighbours: Mn has 4 Ni at 2.61 Å and 6 Sb at 3.01 Å. Ni has 4 Mn at 2.61 Å and 4 Sb at 2.61 Å. Sb has 4 Ni at 2.61 Å and 6 Mn at 3.01 Å.", "Formation energy: −0.134 eV per atom, from α-Mn (space group I-43m, taken as ferrimagnetic, unlike the real metal), ferromagnetic fcc Ni (space group Fm-3m) and rhombohedral Sb (space group R-3m).", "Magnetism: ferromagnetic, with a net moment of 4.00 μB per formula unit (μ₀M = 0.854 T). The moments within atomic spheres, whose radii are about 0.4 of each atom's shortest bond and so grow with it, are Mn 3.66, Ni 0.27, Sb −0.04 μB.", "This is the lowest state found from five collinear starts. On the structure relaxed from parallel spins, rougher runs with fewer k-points give the states these energies in meV per Mn, by the share of Mn–Mn pairs that are opposed: parallel, 0; 1/4 at 4.26 Å and half at 6.02 Å, +89; 2/3 at 4.26 Å and none at 6.02 Å, +166; 2/3 at 4.26 Å and 1/3 at 6.02 Å, +184. With each relaxed and with the full k-points, the best other state of short period lies 157 meV per Mn higher. An order that turns over less often, as with two layers up and two down, or unevenly, as with one spin in four, lies closer to parallel spins, at +89 meV per Mn in the rougher runs, but isn't counted as the best other state. The list leaves out further states, from +198 up.", "Band gap (BLYP): none, so it is a metal. The density of states at the Fermi level, averaged over about 0.1 eV, is 0.27 per eV per atom. Its spin polarisation is 97%, in favour of the majority spin. It is a half-metal: the minority spin has a gap of 0.47 eV, with the Fermi level 0.09 eV above the gap's lower edge."]}, "run_times": {"this_calculation": ["BLYP single point, 7 runs (spin-polarised): from 2 s (3 atoms, 6×6×6 k-mesh) to 29 s (6 atoms, 768 k-points) on 4 vCPUs (AMD EPYC), summing to 88 s.", "BLYP relaxation, 3 runs (spin-polarised): from 12 s (3 atoms, 9×9×9 k-mesh, 4 steps) to 49 s (6 atoms, 360 k-points, 4 steps) on 4 vCPUs (AMD EPYC), summing to 97 s.", "BLYP single point with band energies, 3 runs (3 atoms, 16×16×16 k-mesh, spin-polarised): from 15 s (bands at 22 k-points) to 20 s (bands at 145 k-points) on 4 vCPUs (AMD EPYC), summing to 51 s.", "Together these used 16 vCPU-minutes."]}}